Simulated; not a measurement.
{"material": "amorphous SiO₂/largely crystalline HfO₂ with an oxide layer of 50% Ga and 50% Ta", "family": "dipole layers between amorphous silica and largely crystalline hafnia", "design": {"dopant": "Ta", "codopant": "Ga", "share": 50}, "added_cations_1e14_per_cm2": {"Ga": 3.63, "Ta": 3.63}, "method": "Learned potentials made this structure. NEP89 quenched the two films, and PET-MAD relaxed them, and then, with every mass set to 25 u, melted the middle of the stack at 5000 K, held it at 3200 K for 4.5 ps, cooled it to 1400 K in 9 ps and then to 100 K, and relaxed it. r²SCAN at 500 eV (PAW, Γ point, dipole correction) then relaxed it for up to 12 steps, towards 0.12 eV/Å. Atoms tagged 0 stayed where the potentials put them, and those tagged 2 moved as one body. The undoped stacks' and crystalline oxides' values were calculated beforehand in the DFT code, with the same PAW files. A threshold shift is the vacuum step of a blank, which is the same stack with a layer of HfO₂, less this stack's.", "check_against_measurements": "This method missed its check: for six elements, differences between mean shifts were 0.32 V off, where 0.25 was allowed and predicting no change gives 0.44. That supports a large change's direction, and not its size. The other quantities are unchecked. No measured shift was compared for Ga.", "limits": "There is no silicon channel, gate metal or fixed charge, and the layer was put at the interface by hand. The potentials have no explicit long-range electrostatics. PET-MAD's energies favour large dipoles more than r²SCAN's do, so it probably exaggerates differences between layers. The slab's free faces can set its gap. The melt's height is fixed by an assumed volume for each oxide, which the added thickness mostly repeats.", "note": "This is one small glass. Its step scatters from glass to glass by 0.6 to 1.2 V, depending on the layer, so only the mean of many is a prediction. A state's shares are as the DFT code divides it among the atoms, and another division would give other shares.", "zero_of_the_shifts": "The blank only adds HfO₂ to HfO₂, which should shift nothing, yet its vacuum step lies 0.26 ± 0.05 V from that of the stack with no layer, for an unknown cause. So the zero of these shifts is unsure by about that much, and those from the blank were mostly more negative than the measured ones.", "threshold_shift_of_all_cells_V": {"mean": 0.022, "standard_error": 0.058, "cells": 127, "mean_from_the_stack_with_no_layer": 0.29}, "r2SCAN": {"vacuum_step_hafnia_less_silica_eV": -2.112, "slab_gap_eV": 4.063, "highest_filled_state_shares": {"O": 0.95, "Si": 0.01, "Hf": 0.03, "Ga": 0.01, "Ta": 0.0}, "lowest_empty_state_shares": {"O": 0.36, "Si": 0.01, "Hf": 0.17, "Ga": 0.01, "Ta": 0.46}, "threshold_shift_V": 0.287, "largest_force_left_eV_per_angstrom": 0.059, "dopants": {"Ga": {"effective_coordination_number": 4.14, "oxygen_bond_angstrom": 1.861, "share_of_its_oxygens_on_Si": 0.38, "share_of_its_oxygens_on_Hf": 0.31}, "Ta": {"effective_coordination_number": 4.76, "oxygen_bond_angstrom": 1.922, "share_of_its_oxygens_on_Si": 0.17, "share_of_its_oxygens_on_Hf": 0.56}}, "Si_O_Si_bridges": 43, "oxygens_on_one_Si": 10, "O_O_bonds": 0}, "structure_from_the_learned_potentials": {"cell_angstrom": [10.5, 10.5, 29.0], "elements": "O Si O O O O O O Si Si O O O Si O O O Si O O Si O O O Si Si O Si Si Si Si O O O O O O Si Si O Si O Si O O O O O Si Si O O O Si O O O Si O O Si O Si O O Si Si O O O O O Hf O O O Hf O O O O O O O O O Hf O Hf O O O O O O O Hf O O O O O Hf O Hf O O O Hf O Hf Hf Hf O O O Hf O Hf Hf O O O Hf Hf O Hf O Hf O O Hf O O O Hf O Hf Hf Hf O Hf O O O Ga Ta O O O O O Ta Ta O O Ga O O O Ga O Ga O O O Ta O", "tags": "110000110001111101010001101100011000100010010101110001001001010101101000212111222211222212122122111221111212222212121111211221222122111112122111111111111111111111111111", "positions_angstrom": [[0.725, 5.55, 10.785], [0.683, 1.415, 9.19], [7.84, 9.416, 5.594], [8.157, 5.403, 7.383], [1.144, 0.239, 5.84], [3.814, 4.537, 5.581], [7.256, 8.844, 10.238], [6.614, 0.885, 9.706], [5.002, 1.686, 6.116], [2.759, 5.348, 6.543], [5.724, 2.92, 5.37], [2.635, 9.471, 11.823], [4.677, 9.522, 9.95], [4.106, 9.001, 11.397], [6.44, 6.98, 11.999], [4.74, 4.855, 12.079], [7.448, 3.324, 8.891], [9.903, 6.478, 10.393], [1.737, 1.59, 7.962], [10.477, 9.873, 11.908], [8.158, 5.497, 5.755], [0.932, 2.723, 5.642], [3.029, 6.828, 5.962], [9.088, 5.289, 9.628], [7.9, 3.533, 14.923], [9.995, 9.21, 8.646], [10.137, 7.963, 9.746], [1.044, 3.933, 10.978], [6.322, 9.556, 6.16], [4.019, 7.942, 6.578], [8.679, 4.283, 8.433], [5.458, 5.788, 9.85], [0.367, 3.528, 12.421], [1.177, 5.092, 6.442], [6.14, 9.698, 7.777], [0.122, 8.522, 5.597], [1.584, 1.146, 13.012], [4.744, 5.787, 8.44], [5.435, 4.437, 5.824], [9.903, 0.354, 8.695], [5.14, 6.249, 11.378], [5.652, 0.36, 5.499], [0.051, 3.935, 6.22], [4.428, 2.316, 12.598], [9.838, 3.474, 7.615], [5.065, 3.013, 10.088], [8.956, 8.503, 7.633], [1.545, 0.693, 10.335], [1.433, 0.023, 11.794], [6.145, 2.32, 9.072], [4.578, 7.365, 8.014], [5.369, 8.294, 5.746], [9.338, 4.465, 5.266], [7.648, 7.983, 11.596], [8.583, 6.984, 5.355], [2.973, 9.179, 6.487], [0.353, 2.887, 9.886], [1.333, 9.26, 6.444], [5.412, 1.902, 7.661], [2.647, 3.651, 11.044], [9.041, 8.372, 6.011], [3.98, 7.368, 11.378], [1.845, 1.586, 6.343], [7.274, 2.782, 13.644], [5.596, 4.886, 7.387], [4.226, 3.42, 11.445], [6.182, 9.836, 9.411], [3.397, 1.702, 5.933], [9.525, 3.782, 14.852], [3.217, 5.222, 8.126], [0.969, 8.95, 8.001], [6.674, 5.241, 5.126], [6.442, 7.751, 23.448], [7.881, 9.058, 12.883], [10.398, 6.013, 23.821], [1.316, 6.208, 19.278], [8.069, 9.512, 18.382], [9.249, 2.653, 20.116], [2.34, 9.509, 23.868], [5.145, 9.5, 23.818], [2.659, 4.254, 22.044], [10.439, 4.264, 21.858], [3.776, 7.699, 18.243], [6.974, 4.862, 15.179], [2.341, 6.003, 23.862], [7.915, 0.754, 22.057], [6.441, 0.752, 23.444], [7.587, 9.505, 23.874], [0.067, 4.255, 19.722], [10.446, 0.756, 21.861], [9.896, 6.182, 16.119], [10.391, 2.516, 23.812], [2.664, 0.754, 22.053], [1.279, 9.385, 19.764], [5.196, 7.746, 21.86], [7.917, 7.759, 22.064], [2.704, 9.619, 18.299], [4.091, 0.943, 18.123], [9.192, 0.77, 18.326], [5.188, 4.25, 21.852], [2.335, 2.508, 23.863], [4.605, 6.009, 16.516], [5.441, 0.716, 19.736], [9.266, 9.535, 20.205], [2.73, 2.458, 18.721], [10.447, 7.77, 21.868], [6.554, 9.469, 19.877], [7.911, 4.26, 22.051], [3.779, 6.003, 22.335], [7.582, 2.505, 23.863], [9.029, 6.009, 22.348], [1.191, 4.257, 23.441], [5.373, 7.708, 19.77], [5.194, 0.747, 21.857], [3.977, 9.594, 20.071], [5.144, 5.996, 23.813], [5.673, 4.225, 16.501], [6.483, 6.123, 19.943], [0.034, 7.674, 19.796], [2.903, 5.771, 18.092], [5.14, 2.504, 23.81], [4.207, 9.554, 16.517], [5.984, 8.008, 14.923], [1.197, 7.759, 23.451], [1.192, 0.758, 23.446], [1.281, 2.501, 20.117], [3.78, 9.504, 22.34], [7.587, 6.002, 23.872], [9.024, 2.509, 22.338], [9.621, 3.921, 17.845], [10.397, 9.517, 23.832], [3.775, 2.504, 22.334], [6.578, 2.426, 19.819], [3.977, 5.888, 20.106], [6.629, 0.656, 17.855], [8.003, 2.494, 18.301], [1.575, 0.852, 18.194], [6.437, 4.253, 23.44], [0.151, 0.708, 19.742], [9.033, 9.509, 22.352], [2.665, 7.756, 22.056], [5.539, 4.375, 19.8], [4.042, 2.45, 20.248], [9.471, 5.928, 20.281], [1.259, 3.026, 15.428], [6.259, 9.403, 13.808], [0.34, 4.528, 16.39], [9.322, 7.856, 18.261], [10.42, 8.58, 14.55], [1.538, 4.01, 18.103], [4.902, 2.502, 15.725], [9.605, 1.014, 14.1], [0.386, 2.334, 13.885], [10.128, 8.092, 16.32], [1.869, 5.651, 16.352], [8.643, 9.264, 16.4], [5.614, 2.073, 13.92], [8.934, 6.995, 11.609], [6.422, 8.054, 17.816], [4.134, 4.063, 18.168], [9.586, 9.752, 13.462], [5.984, 0.43, 14.76], [5.273, 0.748, 16.504], [6.756, 4.237, 18.132], [5.152, 9.571, 12.448], [7.591, 2.684, 16.297], [5.127, 7.863, 16.522], [1.261, 8.602, 17.173]]}, "structure_after_r2SCAN": {"cell_angstrom": [10.5, 10.5, 29.0], "elements": "O Si O O O O O O Si Si O O O Si O O O Si O O Si O O O Si Si O Si Si Si Si O O O O O O Si Si O Si O Si O O O O O Si Si O O O Si O O O Si O O Si O Si O O Si Si O O O O O Hf O O O Hf O O O O O O O O O Hf O Hf O O O O O O O Hf O O O O O Hf O Hf O O O Hf O Hf Hf Hf O O O Hf O Hf Hf O O O Hf Hf O Hf O Hf O O Hf O O O Hf O Hf Hf Hf O Hf O O O Ga Ta O O O O O Ta Ta O O Ga O O O Ga O Ga O O O Ta O", "tags": "110000110001111101010001101100011000100010010101110001001001010101101000212111222211222212122122111221111212222212121111211221222122111112122111111111111111111111111111", "positions_angstrom": [[0.698, 5.538, 10.81], [0.677, 1.41, 9.181], [7.84, 9.416, 5.594], [8.157, 5.403, 7.383], [1.144, 0.239, 5.84], [3.814, 4.537, 5.581], [7.197, 8.801, 10.221], [6.596, 0.869, 9.715], [5.002, 1.686, 6.116], [2.759, 5.348, 6.543], [5.724, 2.92, 5.37], [2.593, 9.415, 11.798], [4.631, 9.506, 9.918], [4.064, 8.958, 11.352], [6.399, 6.915, 12.004], [4.681, 4.8, 12.063], [7.448, 3.324, 8.891], [9.892, 6.472, 10.388], [1.737, 1.59, 7.962], [10.432, 9.792, 11.854], [8.158, 5.497, 5.755], [0.932, 2.723, 5.642], [3.029, 6.828, 5.962], [9.086, 5.282, 9.626], [7.644, 3.335, 14.807], [9.995, 9.21, 8.646], [10.135, 7.953, 9.74], [1.004, 3.916, 10.969], [6.322, 9.556, 6.16], [4.019, 7.942, 6.578], [8.679, 4.283, 8.433], [5.454, 5.761, 9.849], [0.329, 3.478, 12.404], [1.177, 5.092, 6.442], [6.14, 9.698, 7.777], [0.122, 8.522, 5.597], [1.492, 1.048, 13.012], [4.744, 5.787, 8.44], [5.435, 4.437, 5.824], [9.903, 0.354, 8.695], [5.098, 6.194, 11.369], [5.652, 0.36, 5.499], [0.051, 3.935, 6.22], [4.27, 2.23, 12.516], [9.838, 3.474, 7.615], [5.049, 2.999, 10.067], [8.956, 8.503, 7.633], [1.518, 0.673, 10.332], [1.384, -0.044, 11.763], [6.146, 2.311, 9.067], [4.578, 7.365, 8.014], [5.369, 8.294, 5.746], [9.338, 4.465, 5.266], [7.585, 7.926, 11.563], [8.583, 6.984, 5.355], [2.973, 9.179, 6.487], [0.322, 2.871, 9.878], [1.333, 9.26, 6.444], [5.412, 1.902, 7.661], [2.604, 3.647, 10.981], [9.041, 8.372, 6.011], [3.949, 7.323, 11.356], [1.845, 1.586, 6.343], [7.073, 2.554, 13.524], [5.596, 4.886, 7.387], [4.166, 3.376, 11.396], [6.146, 9.825, 9.402], [3.397, 1.702, 5.933], [9.27, 3.623, 14.743], [3.217, 5.222, 8.126], [0.969, 8.95, 8.001], [6.674, 5.241, 5.126], [6.02, 7.535, 23.307], [7.786, 8.978, 12.862], [9.977, 5.796, 23.681], [0.935, 6.024, 19.151], [7.697, 9.308, 18.235], [8.851, 2.454, 19.978], [1.919, 9.292, 23.728], [4.724, 9.284, 23.677], [2.237, 4.037, 21.904], [10.018, 4.048, 21.718], [3.42, 7.499, 18.099], [6.686, 4.645, 15.046], [1.919, 5.786, 23.722], [7.493, 0.538, 21.916], [6.019, 0.535, 23.304], [7.165, 9.289, 23.734], [-0.315, 4.066, 19.597], [10.024, 0.539, 21.721], [9.502, 5.992, 16.023], [9.969, 2.3, 23.672], [2.243, 0.537, 21.913], [0.899, 9.178, 19.634], [4.774, 7.529, 21.719], [7.496, 7.542, 21.923], [2.329, 9.412, 18.164], [3.725, 0.747, 17.977], [8.829, 0.559, 18.192], [4.766, 4.034, 21.711], [1.913, 2.291, 23.723], [4.263, 5.802, 16.376], [5.056, 0.509, 19.607], [8.869, 9.323, 20.07], [2.339, 2.259, 18.572], [10.026, 7.553, 21.728], [6.167, 9.26, 19.746], [7.49, 4.043, 21.911], [3.357, 5.786, 22.194], [7.16, 2.288, 23.722], [8.608, 5.792, 22.207], [0.769, 4.041, 23.301], [4.993, 7.506, 19.63], [4.772, 0.531, 21.716], [3.581, 9.389, 19.935], [4.722, 5.78, 23.673], [5.342, 4.038, 16.341], [6.073, 5.907, 19.798], [-0.349, 7.474, 19.667], [2.542, 5.578, 17.967], [4.718, 2.287, 23.67], [3.858, 9.358, 16.361], [5.714, 7.804, 14.821], [0.775, 7.542, 23.311], [0.77, 0.541, 23.306], [0.886, 2.29, 19.97], [3.359, 9.288, 22.2], [7.165, 5.785, 23.732], [8.603, 2.292, 22.198], [9.262, 3.731, 17.731], [9.975, 9.3, 23.692], [3.354, 2.288, 22.193], [6.179, 2.214, 19.704], [3.574, 5.668, 19.966], [6.268, 0.464, 17.745], [7.635, 2.286, 18.185], [1.203, 0.639, 18.066], [6.015, 4.036, 23.299], [-0.226, 0.493, 19.605], [8.612, 9.292, 22.212], [2.244, 7.54, 21.916], [5.139, 4.15, 19.657], [3.631, 2.239, 20.107], [9.076, 5.724, 20.14], [1.018, 2.868, 15.416], [6.16, 9.224, 13.794], [-0.015, 4.36, 16.294], [8.955, 7.671, 18.123], [10.198, 8.417, 14.463], [1.174, 3.852, 18.006], [4.608, 2.295, 15.587], [9.471, 0.898, 14.024], [0.248, 2.224, 13.821], [9.775, 7.89, 16.189], [1.502, 5.5, 16.236], [8.277, 9.059, 16.244], [5.425, 1.834, 13.822], [8.892, 6.975, 11.583], [6.052, 7.859, 17.677], [3.761, 3.852, 18.015], [9.487, 9.664, 13.375], [5.795, 0.236, 14.734], [4.918, 0.545, 16.386], [6.375, 4.007, 17.998], [5.114, 9.531, 12.401], [7.33, 2.482, 16.173], [4.77, 7.662, 16.37], [0.896, 8.392, 17.065]]}, "run_times": ["melt and quench of 2 cells with the learned potential PET-MAD, 64 runs (168 atoms): 1,980 to 5,431 s each on 4 vCPUs (AMD EPYC, Intel Xeon).", "r²SCAN relaxation, 128 runs (168 atoms): 87 to 1,129 s each on 16 vCPUs (AMD EPYC, Intel Xeon).", "HSE06 single point, 4 runs (168 atoms): 411 to 964 s each on 16 vCPUs (AMD EPYC, Intel Xeon)."]}